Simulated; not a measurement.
{"formula": "NaSrFe2Cl8", "space_group": "C2/m", "property": "electric field gradients and quadrupole couplings", "method": {"name": "r²SCAN+U+rVV10 (U = 2.5 eV on Fe)", "program": "dft", "known_error": "In our tests on 74 crystals, none a known magnet or with a U, 83 quadrupole couplings lay typically 10% from the measured ones, but small ones can be far off, and in four salts with nearly degenerate d orbitals Fe's Mössbauer splittings were mostly 1.6 to 3 times too large."}, "notes": ["The gradients are for atoms at rest. Vzz is the tensor's principal value of largest size. A coupling is the size of eQVzz/h, for the isotope's tabulated quadrupole moment Q (Stone, IAEA, INDC(NDS)-0833, 2021). A site's number counts its element's sites in the structure's order.", "The gradients are those of the magnetic state, whose order, uneven filling of the orbitals or slight distortion can give a site a gradient or an asymmetry that the structure's symmetry forbids. Where it makes a site's atoms differ, the largest is given. An NQR line leaves out the hyperfine field of that order, which would split it.", "The remaining notes are on the crystal's structure and ground state.", "r²SCAN+U+rVV10 can choose the wrong magnetic order, or give one to a crystal that really has none.", "With a U, an order of the d orbitals can distort a crystal far more than it really does."], "caution": "Some of these results are doubtful; see the notes after them.", "values": {"sites": {"Na": {"Vzz_1e21_V_per_m2": -0.43, "asymmetry": 0.19, "isotope": "23Na", "quadrupole_coupling_size_MHz": 1.07, "highest_NQR_line_MHz": 0.54}, "Sr": {"Vzz_1e21_V_per_m2": -3.26, "asymmetry": 0.41, "isotope": "87Sr", "quadrupole_coupling_size_MHz": 24.1, "highest_NQR_line_MHz": 3.96}, "Fe": {"Vzz_1e21_V_per_m2": -6.78, "asymmetry": 0.3}, "Cl1": {"Vzz_1e21_V_per_m2": 9.48, "asymmetry": 0.38, "Vzz_axis": "towards a neighbouring Fe", "isotope": "35Cl", "quadrupole_coupling_size_MHz": 18.7, "highest_NQR_line_MHz": 9.59}, "Cl2": {"Vzz_1e21_V_per_m2": 8.73, "asymmetry": 0.38, "Vzz_axis": "towards a neighbouring Fe", "isotope": "35Cl", "quadrupole_coupling_size_MHz": 17.2, "highest_NQR_line_MHz": 8.83}, "Cl3": {"Vzz_1e21_V_per_m2": 7.98, "asymmetry": 0.26, "Vzz_axis": "towards a neighbouring Fe", "isotope": "35Cl", "quadrupole_coupling_size_MHz": 15.8, "highest_NQR_line_MHz": 7.97}}}, "structure": {"cell": {"a": 10.115, "b": 7.438, "c": 8.718, "beta": 91.15}, "sites": [["Na", "2a", 0, 0, 0], ["Sr", "2c", 0, 0, 0.5], ["Fe", "4i", 0.378, 0, 0.2365], ["Cl", "4i", 0.2689, 0, 0.0151], ["Cl", "4i", 0.2848, 0, 0.4713], ["Cl", "8j", 0.0078, 0.2467, 0.2418]], "relaxed_in": "r²SCAN+U+rVV10 (U = 2.5 eV on Fe)", "starting_structure": "a calculated one from the Alexandria database"}, "ground_state": {"method": "r²SCAN+U+rVV10", "program": "dft", "energy_above_hull_meV_per_atom": 95, "magnetic_order": "ferromagnetic", "kind_of_order_is_decided_in_this_method": false}, "notes_on_the_results": {"notes": ["By Löwdin's projections, Cl1's p orbital along the axis of Vzz holds 1.77 electrons, and the two across it 1.92 each on average; Cl2's p orbital along the axis of Vzz holds 1.77 electrons, and the two across it 1.89 each on average; Cl3's p orbital along the axis of Vzz holds 1.79 electrons, and the two across it 1.90 each on average. These counts move charge from anions to cations, so they compare only between sites with like neighbours, and to about 0.03 electron. In our tests an imbalance of under 0.2 electron followed the gradient poorly.", "At Na, Sr and Fe, a coarser mesh of k-points may change the gradient by up to a quarter, or by 0.04 × 10²¹ V/m² where it is small.", "The remaining notes are on the crystal's structure and ground state.", "The crystal's relaxation moved far from the starting structure.", "The crystal's relaxation began in space group P-3m1 with 12 atoms in the primitive cell, and didn't keep that symmetry.", "The magnetic order is undecided, since the lowest states are too close to rank with confidence.", "The electrons with a U may settle in several states, and this is the lowest that a search found in this cell.", "The ground state's Fermi level lies less than 0.1 eV above a gap of about 1.2 eV, with 1 electron between them for every 12 atoms, and less than 0.1 eV below a gap of about 1.6 eV, with 1 hole between them for every 12 atoms.", "The crystal comes out as a metal with its U, which suits insulators: a U favours moments, and an order of charges or orbitals that would open a gap can be missed."]}, "run_times": {"this_property": ["r²SCAN+U+rVV10 single point with electric field gradients, 2 runs (12 atoms, spin-polarised): 90 s (288 k-points) and 2.9 min (560 k-points) on 16 vCPUs (Intel Xeon).", "r²SCAN+U+rVV10 single point (12 atoms, 288 k-points, spin-polarised): 2.4 min on 16 vCPUs (Intel Xeon).", "Together these used 1.8 vCPU-hours."]}}